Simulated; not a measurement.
{"formula": "CaCeCuSe3", "space_group": "Cmcm", "property": "Bader charges", "method": {"name": "r²SCAN+rVV10, with Bader's analysis of the density", "program": "our DFT code", "known_error": "In our tests on over 100 crystals, our DFT code's and VASP's mean charges of an element differed by 0.01 e in the median, and by about 0.3 e at most, in perchlorates, where our DFT code's match a calculation with all the electrons."}, "notes": ["A Bader charge is not an oxidation state: in a salt it's usually smaller, and in an alloy it also counts how the atoms share the space.", "Our own script averages the atoms' charges, and gives any maximum of the density on a bond between two like atoms of a non-metal or metalloid to those atoms.", "The remaining notes are on the crystal's structure and ground state.", "r²SCAN leaves the 4f electron of trivalent Ce at the Fermi level, which can make an insulator a metal. A partly filled 4f shell has several states in r²SCAN, and a calculation can end in one that is up to 0.1 eV per atom above the lowest.", "Beside the open 4f shell of trivalent Ce, Eu or Yb, the gap in r²SCAN+rVV10 usually opens at the 4f levels, and was 4 to 8 times too narrow in our tests on five oxides.", "r²SCAN+rVV10 can choose the wrong magnetic order, or give one to a crystal that really has none."], "caution": "The crystal's structure or ground state is in some doubt; see the notes after the results.", "values": {"mean_charges_e": {"Ca": 1.53, "Ce": 1.75, "Cu": 0.27, "Se": -1.18}, "mean_basin_volumes_Å3": {"Ca": 14.6, "Ce": 20.4, "Cu": 14.7, "Se": 32.2}}, "structure": {"cell": {"a": 4.062, "b": 13.045, "c": 11.053}, "sites": [["Ca", "4c", 0, 0.2451, 0.25], ["Ce", "4a", 0, 0, 0], ["Cu", "4c", 0, 0.5263, 0.25], ["Se", "4c", 0, 0.9145, 0.25], ["Se", "8f", 0, 0.3527, 0.5824]], "relaxed_in": "r²SCAN+rVV10", "starting_structure": "a calculated one from the Open Quantum Materials Database"}, "ground_state": {"method": "r²SCAN+rVV10", "program": "our DFT code", "energy_above_hull_meV_per_atom": 38, "magnetic_order": "antiferromagnetic", "kind_of_order_is_decided_in_this_method": false}, "notes_on_the_results": {"notes": ["The remaining notes are on the crystal's structure and ground state.", "The magnetic order is undecided, since the states that were compared may fill their orbitals differently."]}, "run_times": {"this_property": ["Our DFT code, r²SCAN+rVV10 single point with Bader charges (24 atoms, 96 k-points, spin-polarised): 30 min on 16 vCPUs (Intel Xeon)."]}}